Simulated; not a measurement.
{"formula": "CeNiC2", "space_group": "Amm2", "property": "the elastic constants, and the bulk, shear and Young's moduli", "method": {"name": "small strains, starting from the crystal as relaxed in AM05", "program": "VASP 6.6.1", "run_in": "AM05", "as_run": ["VASP strained the relaxed crystal, in AM05."], "by_quantity": ["bulk modulus: AM05, Hill's mean"], "in_general": "The cell is strained slightly along each independent direction, its atoms are relaxed, and the elastic constants are read from the stresses, in the ground state's own method and magnetic order. The moduli are Hill's means for a dense polycrystal at 0 K. They say how a perfect crystal gives at first, and nothing of when it yields or breaks. Our DFT code, VASP or ABINIT gives the forces and stresses, and our own scripts fit the constants to them. Outside our DFT code they also relax the atoms, and they correct VASP's stress for its cutoff."}, "notes": ["VASP strained the relaxed crystal, in AM05."], "caution": "Some of these results are doubtful; see the notes after them.", "structure": {"cell": {"a": 3.769, "b": 4.497, "c": 5.897}, "sites": [["Ce", "2a", 0, 0, 0], ["Ni", "2b", 0.5, 0, 0.3985], ["C", "4e", 0.5, 0.1553, 0.7089]], "relaxed_in": "AM05", "starting_structure": "a calculated one from the Materials Project"}, "values": {"bulk_modulus_in_GPa": 169, "shear_modulus_in_GPa": 68, "Young's_modulus_in_GPa": 179}, "notes_on_the_results": {"notes": ["Elastic constants in GPa (atoms relaxed under strains of about 2%, x along a and y in the plane of a and b): C₁₁ = 204, C₁₂ = 83.8, C₁₃ = 125, C₂₂ = 350, C₂₃ = 177, C₃₃ = 263, C₄₄ = 118, C₅₅ = 39.3, C₆₆ = 70.3.", "A polycrystal, by Hill's mean: bulk modulus 169 GPa, shear modulus 67.8 GPa, Young's modulus 179 GPa, Poisson's ratio 0.32.", "The constants are rough, as the different strains' results disagree by up to 21 GPa.", "A strain moves atoms by up to 0.10 Å, so a constant may depend on the strain's size."], "on_the_method": {"caveats": ["The constants are rough, as the different strains' results disagree by up to 21 GPa."]}}, "run_times": {"this_calculation": ["The learned potential PET-OMat, finite-difference Hessian to precondition DFT's relaxation, 7 runs (4 atoms): 9 to 13 s each on 4 vCPUs (AMD EPYC), summing to 73 s.", "VASP, AM05 relaxation in a fixed cell for the elastic constants, 7 runs (4 atoms, 20×20×20 k-mesh): from 13 min (3 steps) to 4.6 h (5 steps) on 16 vCPUs, summing to 15 h.", "VASP, AM05 single point for the elastic constants (4 atoms, 20×20×20 k-mesh): 17 min on 16 vCPUs (AMD EPYC).", "Together these used 241 vCPU-hours."]}}